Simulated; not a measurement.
{"title": "Co-reactant's ligand exchange, on α-cristobalite SiO₂(101) with 4.9 single silanols per nm²: first ZrCl₄ binds at O–H and loses Cl as HCl; and in this step H₂O replaces the grafted group's Cl with OH, releasing HCl, helped by one H₂O from the gas, which passes the proton on", "sort": "co-reactant's ligand exchange", "process": "Steps of this sort occur in a co-reactant's half-cycle of atomic layer deposition. These molecules and this surface are one of many combinations that were calculated for comparison, and need not be a working process.", "equation": "O–ZrCl₃* + H₂O + H₂O → O–ZrCl₂(OH)* + HCl + H₂O", "notation": "A star marks what is bound to the surface. The atoms before a grafted atom count the surface's hydrogens that its ligands have taken, and it may be bonded to more. Energies from the gas include the helping molecule's own adsorption.", "surface": "α-cristobalite SiO₂(101) with 4.9 single silanols per nm², carrying the product of O–H* + ZrCl₄ → O–ZrCl₃* + HCl. Its Zr atom is bonded to one O and one OH of the face's own", "molecules": ["ZrCl₄, zirconium tetrachloride", "H₂O, water", "HCl, hydrogen chloride"], "series": [{"series": "on α-cristobalite SiO₂(101) with 4.9 single silanols per nm²: first MCl₄ binds at O–H and loses Cl as HCl; and in this step H₂O replaces the grafted group's Cl with OH, releasing HCl, helped by one H₂O from the gas, which passes the proton on", "what_changes": "the central atom M", "here": "Zr"}, {"series": "on α-cristobalite SiO₂(101) with 4.9 single silanols per nm²: first ZrL₄ binds at O–H and loses L as HL; and in this step H₂O replaces the grafted group's L with OH, releasing HL, helped by one H₂O from the gas, which passes the proton on", "what_changes": "the ligand L", "here": "Cl"}, {"series": "on α-cristobalite SiO₂(101) with 4.9 single silanols per nm²: first ZrCl₄ binds at O–H and loses Cl as HCl; and in this step H₂O replaces the grafted group's Cl with OH, releasing HCl, with or without a helper, whose own adsorption counts in energies from the gas", "what_changes": "the helping molecule", "here": "one H₂O from the gas, which passes the proton on"}], "method": {"slab": "The slab was cut from the bulk crystal, with two sheets of tetrahedra. Its lowest layers are held at the bulk's places, and their cut bonds are capped with H. Its top was annealed with the learned potential PET-MAD-S 1.6, and r²SCAN+rVV10 then chose among several forms. The cell has r²SCAN+rVV10's own lattice constants. For this record DFT relaxed all but the 40 held atoms of the slab's 115 (ZrSi₃₂H₁₅O₆₄Cl₃), in a periodic cell of 12.86 by 12.86 Å at 99° (1.63 nm²) that is 25 Å high.", "dft": "Plane-wave PAW DFT in our DFT code, with a cutoff of 540 eV (around which the plane waves fade out), the Γ point alone, Gaussian smearing of 0.01 eV and a dipole correction. Each gas is one molecule in a box, at the same cutoff. Structures were converged on r²SCAN+rVV10's own forces, to 0.03 eV/Å unless a doubt says otherwise, by our optimiser, in which a learned potential only chooses the next point. Each energy is then a single point with a search for lower electronic states, magnetic ones included. The values in HSE06-D3(BJ), rev-vdW-DF2, RPBE and ωB97M-V are such single points on r²SCAN+rVV10's structures, and not those methods' own minima or saddles. RPBE has no dispersion term, so can put a state that dispersion binds, as it does a large adsorbed molecule, far too high.", "search": "Paths were searched with the potential PET-MAD (PET-MAD-S 1.6, learned from r²SCAN without spin), with D3(BJ) added. From 3 choices of reacting atoms it relaxed 224 poses with the bonds half made, tried to climb from 38 of them to saddles, and drove the bonds from 20 other starts, and found 19 paths, repeats included. A second learned potential made 173 further searches for saddles and relaxed 200 poses of the adsorbed gas. The path that is given began as the second potential's proposal. 5 of the lowest paths were then tried in DFT. The record gives one that runs downhill from the gas if there is one, and otherwise the lowest, preferring those without side reactions. Each saddle has a negative curvature in DFT, and was followed down on both sides. A lower path, or another reaction altogether, may exist. Any barrier between the gas and the path's start wasn't searched for in DFT.", "clusters": "A value “on a cluster” is the slab's in ωB97M-V, plus the named method's less ωB97M-V's on H9Cl3O4SiZr, which is cut from each structure around the reacting atoms, with H on its 4 cut bonds. A gas is its own cluster. Those runs are our DFT code's, all-electron and scalar-relativistic, with the functionals in x2c-TZVPPall with added diffuse functions, and with no counterpoise correction. CCSD(T) is on restricted Hartree–Fock orbitals, with a frozen core and frozen natural orbitals, in x2c-TZVPPall, and MP2 adds the step to x2c-QZVPPall with diffuse functions, without extrapolating. Whatever the cluster leaves out, such as most of a molecule's binding by dispersion, stays the hybrid's. As a test of the cut, the change from r²SCAN+rVV10 to ωB97M-V in the barrier differs by 0.00 eV between cluster and slab, or 0% of that value.", "zero_point_terms": "They are harmonic, from the vibrations of 13 atoms at and around the reacting bonds, with all the others held. Each is for r²SCAN+rVV10's own states, and needn't suit a method whose value is between others.", "warnings": "The optimiser's points go through the program's interface for dynamics, which can warn of a trajectory's energy whenever the search jumps to an unrelated structure. A real change of electronic state at a given structure shows against its single point, and is then listed as a doubt."}, "known_errors": ["This sort of step missed our check against measurements. Against 4 measured apparent activation energies, of silanes with silica's OH and of water with Al–CH₃, with zero-point terms added, r²SCAN+rVV10 was off by 0.27 eV on average (31% of their mean size), and too low in 2. On the same structures the error was 0.26 eV (30%) in HSE06-D3(BJ), 0.28 eV (33%) in rev-vdW-DF2, 0.48 eV (56%) in RPBE. Of 5 differences over 0.3 eV between those cases, r²SCAN+rVV10 had the right sign in 3, and was off by 0.45 eV (55%) on average. One reference was measured in supercritical CO₂, and one is our slope through two measured rates. No barrier of a metal precursor, or on a nitride, was checked. As a rough test of energies, one molecule's ligand exchanges in r²SCAN+rVV10 released this share of a whole cycle's measured heat, which includes the film's condensation: 72% for Al₂O₃.", "In 97 random steps of this kind, searched with one potential, a second search with twice the tries found a path more than 0.1 eV lower, or one with no barrier, in 16, where barriers averaged 0.9 eV. Three slower ones hadn't ended, and neither search can find a mechanism that wasn't among its routes.", "On our structures, mostly of non-metals, VASP's single points repeated 133 of r²SCAN+rVV10's barriers to 0.008 eV on average (1% of their mean size), and 159 reaction energies to 0.012 eV (1%). A finer k-mesh moved such values by under 0.01 eV on average (under 1%), and by 0.17 eV at most.", "Energies are electronic ones, extrapolated to no smearing, with no zero-point, thermal or entropy terms and no spin–orbit coupling. They hold for this slab and coverage, and the slab's size wasn't varied for this case."], "reacting_bonds": {"site_and_mechanism": "at the grafted Zr, with H₂O passing the proton on", "bonds_to_form": ["H117–O119", "H120–Cl113", "Zr112–O116"], "bonds_to_break": ["O119–H120", "O116–H117"], "bonds_free_to_break_or_stay": ["Zr112–Cl113"]}, "outcome": "One saddle was found on the path. The path's largest rise is from the adsorbed complex to the products apart.", "values": [{"quantity": "barrier", "definition": "The energy of the saddle less that of the adsorbed complex. The path itself starts 0.28 eV above the latter, and no barrier between those two was calculated.", "eV": {"r²SCAN+rVV10": 1.35, "CCSD(T) on a cluster": 1.48, "HSE06-D3(BJ)": 1.3, "rev-vdW-DF2": 1.21, "RPBE": 0.93, "ωB97M-V": 1.42}, "agreement": "The slab's 4 methods with dispersion span 0.21 eV, or 16% of r²SCAN+rVV10's value.", "zero_point_term_to_add_eV": {"r²SCAN+rVV10": -0.18}}, {"quantity": "saddle's energy from the gas", "definition": "The energy of the saddle less that of the reactants apart. It's negative where the saddle lies below the gas's level.", "eV": {"r²SCAN+rVV10": -0.56, "CCSD(T) on a cluster": -0.29, "HSE06-D3(BJ)": -0.46, "rev-vdW-DF2": -0.49, "RPBE": 0.08, "ωB97M-V": -0.38}, "agreement": "The slab's 4 methods with dispersion agree on the sign, and span 0.18 eV, or 32% of r²SCAN+rVV10's value. RPBE, without dispersion, has the opposite sign to r²SCAN+rVV10.", "zero_point_term_to_add_eV": {"r²SCAN+rVV10": 0.06}}, {"quantity": "reverse barrier", "definition": "The energy of the saddle less that of the path's end.", "eV": {"r²SCAN+rVV10": 0.18, "CCSD(T) on a cluster": 0.25, "HSE06-D3(BJ)": 0.2, "rev-vdW-DF2": 0.2, "RPBE": 0.25, "ωB97M-V": 0.21}, "agreement": "The slab's 4 methods with dispersion span 0.03 eV, or 17% of r²SCAN+rVV10's value.", "zero_point_term_to_add_eV": {"r²SCAN+rVV10": 0.01}}, {"quantity": "largest rise", "definition": "Each method's own largest rise from one state to a later one, between the reactants and the products, among the states that it calculated. In r²SCAN+rVV10 it's from the adsorbed complex to the products apart.", "eV": {"r²SCAN+rVV10": 2.17, "CCSD(T) on a cluster": 2.01, "HSE06-D3(BJ)": 2.07, "rev-vdW-DF2": 1.94, "RPBE": 1.1, "ωB97M-V": 2.02}, "agreement": "The slab's 4 methods with dispersion span 0.23 eV, or 11% of r²SCAN+rVV10's value.", "zero_point_term_to_add_eV": {"r²SCAN+rVV10": -0.33}}, {"quantity": "adsorption energy", "definition": "The energy of the adsorbed complex less that of the reactants apart. It's negative where the gas binds, before it reacts. Only places near the reacting sites were searched.", "eV": {"r²SCAN+rVV10": -1.9, "CCSD(T) on a cluster": -1.77, "HSE06-D3(BJ)": -1.76, "rev-vdW-DF2": -1.71, "RPBE": -0.85, "ωB97M-V": -1.8}, "agreement": "The slab's 4 methods with dispersion agree on the sign, and span 0.19 eV, or 10% of r²SCAN+rVV10's value. RPBE, without dispersion, has the same sign as r²SCAN+rVV10.", "zero_point_term_to_add_eV": {"r²SCAN+rVV10": 0.24}}, {"quantity": "reaction energy", "definition": "The energy of the products apart less that of the reactants apart. It's negative where the step releases energy. The surface after was relaxed from this path's end, and may not be in its lowest form.", "eV": {"r²SCAN+rVV10": 0.27, "CCSD(T) on a cluster": 0.24, "HSE06-D3(BJ)": 0.31, "rev-vdW-DF2": 0.23, "RPBE": 0.25, "ωB97M-V": 0.22}, "agreement": "The slab's 4 methods with dispersion agree on the sign, and span 0.09 eV, or 33% of r²SCAN+rVV10's value. RPBE, without dispersion, has the same sign as r²SCAN+rVV10.", "zero_point_term_to_add_eV": {"r²SCAN+rVV10": -0.09}}, {"quantity": "reaction energy before anything leaves", "definition": "The energy of the path's end less that of the reactants apart.", "eV": {"r²SCAN+rVV10": -0.74, "CCSD(T) on a cluster": -0.53, "HSE06-D3(BJ)": -0.66, "rev-vdW-DF2": -0.69, "RPBE": -0.17, "ωB97M-V": -0.59}, "agreement": "The slab's 4 methods with dispersion agree on the sign, and span 0.15 eV, or 20% of r²SCAN+rVV10's value. RPBE, without dispersion, has the same sign as r²SCAN+rVV10.", "zero_point_term_to_add_eV": {"r²SCAN+rVV10": 0.06}}, {"quantity": "desorption energy of what leaves", "definition": "The energy of the products apart less that of the path's end. It includes the surface's relaxation afterwards, and no barrier to it was searched for.", "eV": {"r²SCAN+rVV10": 1.01, "CCSD(T) on a cluster": 0.77, "HSE06-D3(BJ)": 0.97, "rev-vdW-DF2": 0.92, "RPBE": 0.41, "ωB97M-V": 0.81}, "agreement": "The slab's 4 methods with dispersion agree on the sign, and span 0.20 eV, or 20% of r²SCAN+rVV10's value. RPBE, without dispersion, has the same sign as r²SCAN+rVV10.", "zero_point_term_to_add_eV": {"r²SCAN+rVV10": -0.15}}], "rate_constants": {"about": "log₁₀ of rates in s⁻¹ over one saddle at one site, by harmonic transition-state theory. Each takes its method's energies, and r²SCAN+rVV10's quantum vibrations of the atoms that the zero-point terms cover, with those under 50 cm⁻¹ raised to that. The spread is that of the methods with dispersion. It isn't the whole error, since tunnelling, other paths, anharmonic motion and the other atoms' entropy are left out. None is given where a barrier is too low for the theory, or from a molecule that the method binds by under 3kT. They haven't been checked against measurements, and aren't rates of growth or etching.", "tables": [{"of": "From the adsorbed complex over the saddle. The molecule can desorb instead, so this doesn't rank gases by how readily they react. The products lie above this saddle, so the whole step can be far slower.", "rates": [{"celsius": 100, "log10_per_second": {"r²SCAN+rVV10": -2.3, "CCSD(T) on a cluster": -4.1, "HSE06-D3(BJ)": -1.7, "rev-vdW-DF2": -0.5, "RPBE": 3.3, "ωB97M-V": -3.3}, "spread_in_decades": 3.6}, {"celsius": 200, "log10_per_second": {"r²SCAN+rVV10": 1.1, "CCSD(T) on a cluster": -0.3, "HSE06-D3(BJ)": 1.7, "rev-vdW-DF2": 2.5, "RPBE": 5.6, "ωB97M-V": 0.3}, "spread_in_decades": 2.8}, {"celsius": 300, "log10_per_second": {"r²SCAN+rVV10": 3.4, "CCSD(T) on a cluster": 2.2, "HSE06-D3(BJ)": 3.8, "rev-vdW-DF2": 4.6, "RPBE": 7.0, "ωB97M-V": 2.7}, "spread_in_decades": 2.4}, {"celsius": 400, "log10_per_second": {"r²SCAN+rVV10": 5.0, "CCSD(T) on a cluster": 4.0, "HSE06-D3(BJ)": 5.4, "rev-vdW-DF2": 6.0, "RPBE": 8.1, "ωB97M-V": 4.4}, "spread_in_decades": 2.0}]}, {"of": "Backwards from the path's end over the saddle. The molecule can desorb instead, so this doesn't rank gases by how readily they react.", "rates": [{"celsius": 100, "log10_per_second": {"r²SCAN+rVV10": 9.4, "CCSD(T) on a cluster": 8.5, "HSE06-D3(BJ)": 9.1, "rev-vdW-DF2": 9.1, "RPBE": 8.4, "ωB97M-V": 8.9}, "spread_in_decades": 0.9}, {"celsius": 200, "log10_per_second": {"r²SCAN+rVV10": 9.9, "CCSD(T) on a cluster": 9.2, "HSE06-D3(BJ)": 9.6, "rev-vdW-DF2": 9.7, "RPBE": 9.2, "ωB97M-V": 9.5}, "spread_in_decades": 0.7}, {"celsius": 300, "log10_per_second": {"r²SCAN+rVV10": 10.2, "CCSD(T) on a cluster": 9.6, "HSE06-D3(BJ)": 10.0, "rev-vdW-DF2": 10.1, "RPBE": 9.6, "ωB97M-V": 9.9}, "spread_in_decades": 0.6}, {"celsius": 400, "log10_per_second": {"r²SCAN+rVV10": 10.4, "CCSD(T) on a cluster": 10.0, "HSE06-D3(BJ)": 10.3, "rev-vdW-DF2": 10.3, "RPBE": 9.9, "ωB97M-V": 10.2}, "spread_in_decades": 0.4}]}]}, "notes": ["A separate search over sites and conformers found no product of this equation alone that lies more than 0.05 eV below this path's."], "states": {"about": "All of these are r²SCAN+rVV10's, unless a key names another method. An atom's number is its place in the cell, and a bonded neighbour is any atom within about 1.3 times the sum of the covalent radii, which at a saddle can be a mere contact. Energies count from the surface before the step, with any arriving gas far away. An imaginary wavenumber is from DFT's curvature along a direction that the optimiser's model gave, so its size is a lower limit. Stiff vibrations are the harmonic ones above 1300 cm⁻¹, of the atoms around the reacting bonds alone. A slab's gap and edges are those of the whole thin slab at its k-points, surface states and underside included, so they aren't the material's own. Where a molecule has no bound empty level, its LUMO is a state of its box. The dipole is the whole cell's, and is positive where its positive end is on top.", "in_order": [{"state": "the surface before the step", "is": "a minimum", "lengths_Å": {"Zr112–Cl113": 2.35}, "stiff_vibrations_per_cm": [3588], "bonded_neighbours_Å": {"Zr112": "O98 1.93, O104 2.39, Cl113 2.35, Cl114 2.38, Cl115 2.41", "Cl113": "Zr112 2.35"}, "bader_charges_e": {"Zr112": 2.51, "Cl113": -0.61}, "gap_eV": {"r²SCAN+rVV10": 4.81, "HSE06-D3(BJ)": 5.75}, "band_edges_from_the_vacuum_eV": {"r²SCAN+rVV10": {"highest_filled": -8.27, "lowest_empty": -3.46}, "HSE06-D3(BJ)": {"highest_filled": -8.89, "lowest_empty": -3.14}}, "dipole_e_Å": -0.46}, {"state": "the first arriving gas", "is": "a molecule of H₂O", "lengths_Å": {"O116–H117": 0.96}, "stiff_vibrations_per_cm": [1642, 3811, 3913], "bonded_neighbours_Å": {"O116": "H117 0.96, H118 0.96", "H117": "O116 0.96"}, "bader_charges_e": {"O116": -1.13, "H117": 0.57}, "homo_lumo_gap_eV": {"r²SCAN+rVV10": 7.22, "HSE06-D3(BJ)": 7.97}}, {"state": "the second arriving gas", "is": "a molecule of H₂O", "lengths_Å": {"O119–H120": 0.96}, "stiff_vibrations_per_cm": [1642, 3811, 3913], "bonded_neighbours_Å": {"O119": "H120 0.96, H121 0.96", "H120": "O119 0.96"}, "bader_charges_e": {"O119": -1.13, "H120": 0.57}, "homo_lumo_gap_eV": {"r²SCAN+rVV10": 7.22, "HSE06-D3(BJ)": 7.97}}, {"state": "the adsorbed complex", "is": "a minimum off the path, the lowest that was found with the gas whole, which may lie at another site", "energy_eV": -1.9, "lengths_Å": {"H117–O119": 1.89, "O119–H120": 0.98, "O116–H117": 0.98, "O116–Zr112": 2.31, "O119–H108": 1.65}, "stiff_vibrations_per_cm": [1638, 1680, 3035, 3402, 3517, 3742, 3793], "bonded_neighbours_Å": {"H108": "O104 1.00", "Zr112": "O98 1.95, O116 2.31, O104 2.40, Cl113 2.35, Cl114 2.45, Cl115 2.47", "O116": "H118 0.96, H117 0.98, Zr112 2.31", "H117": "O116 0.98", "O119": "H121 0.97, H120 0.98", "H120": "O119 0.98"}, "bader_charges_e": {"H108": 0.66, "Zr112": 2.56, "O116": -1.23, "H117": 0.65, "O119": -1.24, "H120": 0.64, "sum over the atoms from the gas": 0.07}, "gap_eV": {"r²SCAN+rVV10": 4.65, "HSE06-D3(BJ)": 5.6}, "dipole_e_Å": -0.2}, {"state": "the path's start", "is": "a minimum", "energy_eV": -1.62, "lengths_Å": {"H117–O119": 1.49, "H120–Cl113": 2.65, "Zr112–O116": 2.21, "O119–H120": 0.96, "O116–H117": 1.03, "Zr112–Cl113": 2.38}, "other_bonds_since_the_reactants": "O104–Zr112 parted"}, {"state": "the saddle", "is": "a saddle", "energy_eV": -0.56, "lengths_Å": {"H117–O119": 0.98, "H120–Cl113": 1.45, "Zr112–O116": 1.96, "O119–H120": 1.33, "O116–H117": 1.91, "Zr112–Cl113": 3.45}, "angles_deg": {"H120–O119–H117": 98, "O116–H117–O119": 144, "O119–H120–Cl113": 170, "Zr112–Cl113–H120": 86, "H117–O116–Zr112": 122, "Cl113–Zr112–O116": 67}, "imaginary_wavenumber_per_cm": 43, "stiff_vibrations_per_cm": [1302, 1593, 3533, 3690, 3731, 3844], "bonded_neighbours_Å": {"Zr112": "O98 1.93, O116 1.96, O104 2.48, Cl115 2.38, Cl114 2.45", "Cl113": "H120 1.45", "O116": "H118 0.96, Zr112 1.96", "H117": "O119 0.98", "O119": "H121 0.97, H117 0.98", "H120": "Cl113 1.45"}, "bader_charges_e": {"Zr112": 2.58, "Cl113": -0.58, "O116": -1.22, "H117": 0.64, "O119": -1.17, "H120": 0.51}, "gap_eV": {"r²SCAN+rVV10": 4.71, "HSE06-D3(BJ)": 5.72}, "dipole_e_Å": -0.18}, {"state": "the path's end", "is": "a minimum", "energy_eV": -0.74, "lengths_Å": {"H117–O119": 0.98, "H120–Cl113": 1.41, "Zr112–O116": 1.95, "O119–H120": 1.41, "O116–H117": 1.85, "Zr112–Cl113": 6.27}, "stiff_vibrations_per_cm": [1464, 1656, 3469, 3656, 3792, 3872], "bonded_neighbours_Å": {"Zr112": "O98 1.94, O116 1.95, O104 2.39, Cl114 2.39, Cl115 2.41", "Cl113": "H120 1.41", "O116": "H118 0.96, Zr112 1.95", "H117": "O119 0.98", "O119": "H121 0.96, H117 0.98", "H120": "Cl113 1.41"}, "bader_charges_e": {"Zr112": 2.58, "Cl113": -0.56, "O116": -1.23, "H117": 0.64, "O119": -1.18, "H120": 0.49}, "gap_eV": {"r²SCAN+rVV10": 4.81, "HSE06-D3(BJ)": 5.84}, "dipole_e_Å": -0.18}, {"state": "the surface after the step", "is": "a minimum", "lengths_Å": {"Zr112–O116": 1.89}, "stiff_vibrations_per_cm": [3598, 3935], "bonded_neighbours_Å": {"Zr112": "O116 1.89, O98 1.95, O104 2.39, Cl114 2.41, Cl115 2.43", "O116": "H118 0.95, Zr112 1.89"}, "bader_charges_e": {"Zr112": 2.58, "O116": -1.22}, "gap_eV": {"r²SCAN+rVV10": 5.65, "HSE06-D3(BJ)": 6.69}, "band_edges_from_the_vacuum_eV": {"r²SCAN+rVV10": {"highest_filled": -7.96, "lowest_empty": -2.31}, "HSE06-D3(BJ)": {"highest_filled": -8.66, "lowest_empty": -1.97}}, "dipole_e_Å": -0.03}, {"state": "the first leaving gas", "is": "a molecule of HCl", "lengths_Å": {"H120–Cl113": 1.28}, "stiff_vibrations_per_cm": [2971], "bonded_neighbours_Å": {"Cl113": "H120 1.28", "H120": "Cl113 1.28"}, "bader_charges_e": {"Cl113": -0.29, "H120": 0.29}, "homo_lumo_gap_eV": {"r²SCAN+rVV10": 7.77, "HSE06-D3(BJ)": 8.29}}, {"state": "the second leaving gas", "is": "a molecule of H₂O", "lengths_Å": {"H117–O119": 0.96}, "stiff_vibrations_per_cm": [1642, 3809, 3912], "bonded_neighbours_Å": {"H117": "O119 0.96", "O119": "H121 0.96, H117 0.96"}, "bader_charges_e": {"H117": 0.57, "O119": -1.13}, "homo_lumo_gap_eV": {"r²SCAN+rVV10": 7.22, "HSE06-D3(BJ)": 7.97}}]}, "structures": {"about": "Positions in Å of the reacting groups and the atoms that hold them, with the vacuum along +z. The slab is periodic in its plane, so two bonded atoms may be printed a cell apart. The minima and saddles are r²SCAN+rVV10's.", "the path's start": "O98 1.27 11.23 13.78; O104 4.91 11.49 14.18; Zr112 1.39 10.71 15.63; Cl113 -0.51 11.20 16.98; Cl114 3.16 9.19 16.12; Cl115 2.64 12.72 16.24; O116 0.24 8.90 15.08; H117 -0.72 8.69 15.40; H118 0.58 8.17 14.55; O119 -2.07 8.46 15.99; H120 -2.21 9.21 16.58; H121 -2.83 8.45 15.38", "the saddle": "O98 1.68 11.20 13.77; O104 4.63 11.73 14.24; Zr112 2.54 11.25 15.49; Cl113 -0.57 12.71 15.77; Cl114 4.24 9.65 16.25; Cl115 2.90 13.36 16.55; O116 1.24 10.13 16.44; H117 -0.48 9.73 15.71; H118 1.44 9.54 17.17; O119 -1.39 10.07 15.60; H120 -1.11 11.37 15.65; H121 -1.73 9.81 14.73", "the path's end": "O98 1.61 11.20 13.80; O104 4.68 11.44 14.15; Zr112 2.64 11.59 15.39; Cl113 -3.57 12.42 15.66; Cl114 3.57 9.62 16.38; Cl115 3.58 13.74 15.96; O116 1.05 11.72 16.52; H117 -0.51 11.03 15.79; H118 0.86 12.01 17.41; O119 -1.39 10.63 15.63; H120 -2.46 11.55 15.64; H121 -1.38 10.18 14.78"}, "run_times": ["search for the lowest product with the learned potential PET-MAD and D3(BJ), 2 runs (117 to 121 atoms): 469 to 596 s each on 16 vCPUs (AMD EPYC).", "first guesses at the step's saddles with the learned potential PET-MAD and D3(BJ), 2 runs (117 to 121 atoms): 409 to 505 s each on 16 vCPUs (AMD EPYC).", "relaxations with a learned potential, and not DFT, 3 runs (115 to 121 atoms): 38 to 54 s each on one shared H100.", "checks of the proposed structures with the learned potential PET-MAD and D3(BJ), 3 runs (117 to 121 atoms): 29 to 543 s each on 8 vCPUs (AMD EPYC, Intel Xeon).", "r²SCAN+rVV10 relaxation in our DFT code, with the learned potential PET-MAD choosing the steps, 16 runs (112 to 121 atoms): 25 to 174 s each on 16 vCPUs (AMD EPYC, Intel Xeon).", "r²SCAN+rVV10 single point in our DFT code, with a search for lower electronic states, 19 runs (112 to 121 atoms): 40 to 232 s each on 16 vCPUs (AMD EPYC, Intel Xeon, Intel Xeon 6975P-C).", "r²SCAN+rVV10 relaxation of a molecule in our DFT code, with the learned potential PET-MAD choosing the steps, 4 runs (2 to 5 atoms): 12 to 36 s each on 8 vCPUs (AMD EPYC, Intel Xeon).", "r²SCAN+rVV10 single point of a molecule in our DFT code, with a search for lower electronic states, 4 runs (2 to 5 atoms): 15 to 36 s each on 8 vCPUs (AMD EPYC, Intel Xeon).", "search for the step's paths with the learned potential PET-MAD and D3(BJ) (121 atoms): 4,649 s on 16 vCPUs (AMD EPYC).", "searches for saddles and their ends with a learned potential, and not DFT, 3 runs (121 atoms): 59 to 534 s each on one shared H100.", "turning groups about their bonds, with no energies: 4 s on 4 vCPUs (AMD EPYC).", "r²SCAN+rVV10 search for saddles and their ends in our DFT code, with the learned potential PET-MAD choosing the steps (121 atoms): 5,588 s on 16 vCPUs (AMD EPYC).", "rev-vdW-DF2 single point of a molecule in our DFT code, with a search for lower electronic states, 3 runs (2 to 3 atoms): 11 to 32 s each on 8 vCPUs (AMD EPYC, Intel Xeon).", "RPBE single point of a molecule in our DFT code, with a search for lower electronic states, 3 runs (2 to 3 atoms): 6 to 17 s each on 8 vCPUs (AMD EPYC, Intel Xeon).", "HSE06-D3(BJ) single point of a molecule in our DFT code, with a search for lower electronic states, 3 runs (2 to 3 atoms): 12 to 28 s each on 8 vCPUs (AMD EPYC, Intel Xeon).", "ωB97M-V single point of a molecule in our DFT code, with a search for lower electronic states, 3 runs (2 to 3 atoms): 34 to 94 s each on 8 vCPUs (AMD EPYC, Intel Xeon).", "rev-vdW-DF2 single point in our DFT code, with a search for lower electronic states (115 atoms): 35 s on 16 vCPUs (AMD EPYC).", "RPBE single point in our DFT code, with a search for lower electronic states (115 atoms): 21 s on 16 vCPUs (AMD EPYC).", "HSE06-D3(BJ) single point in our DFT code, with a search for lower electronic states (115 atoms): 26 s on one H200.", "ωB97M-V single point in our DFT code, with a search for lower electronic states (115 atoms): 38 s on one H200.", "rev-vdW-DF2 single points on 4 structures in our DFT code, with a search for lower electronic states (121 atoms): 238 s on 16 vCPUs (AMD EPYC).", "RPBE single points on 4 structures in our DFT code, with a search for lower electronic states (121 atoms): 111 s on 16 vCPUs (AMD EPYC).", "HSE06-D3(BJ) single points on 4 structures in our DFT code, with a search for lower electronic states (121 atoms): 53 s on one H100.", "ωB97M-V single points on 4 structures in our DFT code, with a search for lower electronic states (121 atoms): 142 s on one H100.", "r²SCAN+rVV10 force constants by finite differences in our DFT code, 5 runs (115 to 121 atoms): 259 to 1,668 s each on 16 vCPUs (AMD EPYC, Intel Xeon).", "r²SCAN+rVV10 force constants by finite differences in our DFT code, 3 runs (2 to 3 atoms): 35 to 91 s each on 8 vCPUs (AMD EPYC, Intel Xeon).", "single points of a molecule or a capped cluster in HSE06-D3(BJ), ωB97M-V, r²SCAN+rVV10, in a triple-zeta basis, in our DFT code, 8 runs (2 to 18 atoms): 4 to 31 s each on 8 vCPUs (AMD EPYC, Intel Xeon).", "CCSD(T) of a molecule or a capped cluster in a triple-zeta basis, with MP2 in a quadruple-zeta one, in our DFT code, 2 runs (12 to 13 atoms): 57 to 85 s each on 16 vCPUs (Intel Xeon, Intel Xeon 6975P-C).", "CCSD(T) of a molecule or a capped cluster in a triple-zeta basis, with MP2 in a quadruple-zeta one, in our DFT code, 3 runs (2 to 3 atoms): 4 to 8 s each on 8 vCPUs (AMD EPYC, Intel Xeon).", "CCSD(T) of a molecule or a capped cluster in a triple-zeta basis, with MP2 in a quadruple-zeta one, in our DFT code, 3 runs (18 atoms): 58 to 98 s each on 32 vCPUs (AMD EPYC, Intel Xeon)."]}